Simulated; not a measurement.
{"formula": "PaIBr6", "space_group": "C2/m", "property": "relaxed structure and formation energy", "method": {"name": "r²SCAN+rVV10", "program": "dft", "known_error": "On compounds of Pa to Cm in our tests, with or without rVV10, it missed over 50 measured formation enthalpies by 0.07 to 0.08 eV per atom and 147 volumes by 2.2% on average. Its competing phases and elements may have used any of our builds. Put on one zero, their energies agreed within 0.13 meV per atom in nine of ten, but about one magnetic run in fifty ended in another state."}, "notes": ["The values with spin–orbit coupling rest on a further run, with no atom moved. All the others leave it out. With Pa to Cm we haven't tested the coupling's effect on the formation energy against measurement, and it can differ much between functionals and between programs.", "The hull is built from a list of measured and predicted phases of these elements, in the same method. Most of those were relaxed by a learned potential and then loosely by DFT, which in a few left the potential's cell as it was.", "In our tests the cohesive energies of Th to Cm missed by up to 1 eV per atom.", "A label such as Br1 counts that element's sites, in the structure's order.", "Our list of phases has no other structure of this formula, so none was compared.", "Few compounds of Pa have been made, so a missing competing phase is likelier than usual.", "Protactinium has no stable isotope, so this crystal is radioactive.", "Where empty 5f levels set the gap, that in r²SCAN+rVV10 can be far narrower than a hybrid functional's, and we haven't tested it against measurement.", "With spin–orbit coupling a gap in r²SCAN+rVV10 is usually too narrow, so it needn't be nearer the real one than the gap without."], "values": {"formation_energy_eV_per_atom": -1.151, "energy_above_hull_meV_per_atom": 38, "cohesive_energy_eV_per_atom": 3.3, "band_gap_eV": 1.72, "gap_is_direct": true, "least_direct_gap_eV": 1.72, "density_g_per_cm3": 4.39, "volume_Å3_per_atom": 39.64, "magnetic_order": "none", "formation_energy_with_spin_orbit_eV_per_atom": -1.164, "band_gap_with_spin_orbit_eV": 1.53, "least_direct_gap_with_spin_orbit_eV": 1.53, "dimensions_of_bonding": 1, "is_polar": false, "nearest_neighbours_Å": {"Pa–Br": 2.66, "I–Br": 2.7}, "neighbours": {"Pa": "6 Br (4 at 2.66 and 2 at 2.85 Å) [PaBr₆ octahedron]", "I": "2 Br at 2.70 Å (180° apart)", "Br1": "1 I at 2.70 Å and 1 Pa at 2.85 Å", "Br2": "1 Pa at 2.66 Å"}, "lowest_mixture_of_other_formulas": [{"formula": "PaBr5", "space_group": "P2_1/c", "share_of_atoms": 0.75, "formation_energy_eV_per_atom": -1.562, "structure_is_from": "the Materials Project"}, {"formula": "IBr", "space_group": "Cmcm", "share_of_atoms": 0.25, "formation_energy_eV_per_atom": -0.07, "structure_is_from": "the Materials Project"}], "energy_above_that_mixture_meV_per_atom": 38}, "structure": {"cell": {"a": 6.973, "b": 11.358, "c": 8.564, "beta": 110.77}, "sites": [["Pa", "2a", 0, 0, 0], ["I", "2d", 0, 0.5, 0.5], ["Br", "4i", 0.4329, 0, 0.1689], ["Br", "8j", 0.0459, 0.1639, 0.7938]], "relaxed_in": "r²SCAN+rVV10", "before_relaxation": {"source": "a calculated one from the Alexandria database", "space_group": "C2/m", "cell": {"a": 7.83, "b": 12.638, "c": 8.983, "beta": 114.66}, "sites": [["Pa", "2a", 0, 0, 0], ["I", "2d", 0, 0.5, 0.5], ["Br", "4i", 0.4048, 0, 0.1713], ["Br", "8j", 0.0327, 0.149, 0.8028]]}}, "notes_on_the_results": {"notes": ["DFT reaches this structure both by itself and after a learned potential has taken the relaxation's first steps. No distortion of lower symmetry was looked for, except any that an order of spins or orbitals brings, so the crystal may be unstable against one.", "The strongest bonds, judged by their lengths, form chains, and the shortest contact between those is Br–Br at 3.34 Å.", "The formation energy is relative to tetragonal Pa, solid I₂ and solid Br₂.", "No moments survive from a start with parallel spins.", "The band gap is direct, at a point near k = (0.61, 0, −0.53). Here k is in the reciprocal axes of the conventional cell."]}, "run_times": {"relaxation_and_ground_state": ["The learned potential PET-MAD, first guess at the structure, which DFT may not use (8 atoms): 10 s on 4 vCPUs (Intel Xeon).", "r²SCAN+rVV10 single point, 3 runs (8 atoms): from 15 s (3×3×3 k-mesh) to 30 s (3×3×3 k-mesh, spin-polarised) on 4 vCPUs (Intel Xeon), summing to 67 s.", "r²SCAN+rVV10 relaxation, 2 runs (8 atoms): 18 s (3×3×3 k-mesh, 5 steps) and 32 s (30 k-points, 9 steps) on 4 vCPUs (Intel Xeon).", "r²SCAN+rVV10 relaxation, 2 runs (8 atoms): 10 s (3×3×3 k-mesh, 7 steps) and 11 s (135 k-points, 2 steps) on 16 vCPUs (Intel Xeon).", "r²SCAN+rVV10 single point with band energies (8 atoms, 32 k-points, bands at 90 k-points): 13 s on 16 vCPUs (Intel Xeon).", "r²SCAN+rVV10 single point with band energies, 2 runs (8 atoms, 32 k-points): 27 s (bands at 48 k-points) and 28 s (bands at 20 k-points) on 4 vCPUs (Intel Xeon).", "r²SCAN+rVV10+SOC single point with band energies, 2 runs (8 atoms, 3×3×3 k-mesh): 13 s (bands at 14 k-points) and 16 s (with a search for the band edges over many further k-points) on 16 vCPUs (Intel Xeon).", "Together these used 29 vCPU-minutes."]}}